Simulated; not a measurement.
{"material": "amorphous SiO₂/largely crystalline HfO₂ with an oxide layer of 50% Bi and 50% Ge", "family": "dipole layers between amorphous silica and largely crystalline hafnia", "design": {"dopant": "Ge", "codopant": "Bi", "share": 50}, "added_cations_1e14_per_cm2": {"Bi": 3.63, "Ge": 3.63}, "method": "Learned potentials made this structure. NEP89 quenched the two films, and PET-MAD relaxed them, and then, with every mass set to 25 u, melted the middle of the stack at 5000 K, held it at 3200 K for 4.5 ps, cooled it to 1400 K in 9 ps and then to 100 K, and relaxed it. r²SCAN at 500 eV (PAW, Γ point, dipole correction) then relaxed it for up to 12 steps, towards 0.12 eV/Å. Atoms tagged 0 stayed where the potentials put them, and those tagged 2 moved as one body. The undoped stacks' and crystalline oxides' values were calculated beforehand in the DFT code, with the same PAW files. A threshold shift is the vacuum step of a blank, which is the same stack with a layer of HfO₂, less this stack's.", "check_against_measurements": "This method missed its check: for six elements, differences between mean shifts were 0.32 V off, where 0.25 was allowed and predicting no change gives 0.44. That supports a large change's direction, and not its size. The other quantities are unchecked. No measured shift was compared for Bi. No measured shift was compared for Ge.", "limits": "There is no silicon channel, gate metal or fixed charge, and the layer was put at the interface by hand. The potentials have no explicit long-range electrostatics. PET-MAD's energies favour large dipoles more than r²SCAN's do, so it probably exaggerates differences between layers. The slab's free faces can set its gap. The melt's height is fixed by an assumed volume for each oxide, which the added thickness mostly repeats.", "note": "This is one small glass. Its step scatters from glass to glass by 0.6 to 1.2 V, depending on the layer, so only the mean of many is a prediction. A state's shares are as the DFT code divides it among the atoms, and another division would give other shares.", "zero_of_the_shifts": "The blank only adds HfO₂ to HfO₂, which should shift nothing, yet its vacuum step lies 0.26 ± 0.05 V from that of the stack with no layer, for an unknown cause. So the zero of these shifts is unsure by about that much, and those from the blank were mostly more negative than the measured ones.", "threshold_shift_of_all_cells_V": {"mean": -0.493, "standard_error": 0.067, "cells": 128, "mean_from_the_stack_with_no_layer": -0.228}, "r2SCAN": {"vacuum_step_hafnia_less_silica_eV": -0.445, "slab_gap_eV": 4.154, "highest_filled_state_shares": {"Si": 0.0, "O": 0.95, "Hf": 0.05, "Bi": 0.0, "Ge": 0.0}, "lowest_empty_state_shares": {"Si": 0.02, "O": 0.52, "Hf": 0.19, "Bi": 0.08, "Ge": 0.19}, "threshold_shift_V": -0.821, "largest_force_left_eV_per_angstrom": 0.118, "dopants": {"Bi": {"effective_coordination_number": 3.47, "oxygen_bond_angstrom": 2.152, "share_of_its_oxygens_on_Si": 0.25, "share_of_its_oxygens_on_Hf": 0.5}, "Ge": {"effective_coordination_number": 4.46, "oxygen_bond_angstrom": 1.795, "share_of_its_oxygens_on_Si": 0.27, "share_of_its_oxygens_on_Hf": 0.33}}, "Si_O_Si_bridges": 43, "oxygens_on_one_Si": 10, "O_O_bonds": 0}, "structure_from_the_learned_potentials": {"cell_angstrom": [10.5, 10.5, 29.0], "elements": "Si O Si O O O O O O Si O O Si O O O Si O O O Si O O O Si O O O O O Si O Si Si Si Si Si Si O O O O O Si Si O O O Si O O Si O Si Si O O Si O Si O O O O Si O O O O O Si O O O O Hf O O O O Hf O O Hf O Hf Hf O O O O O Hf O Hf O Hf O Hf Hf Hf O Hf O Hf O Hf O Hf O O Hf O O Hf O Hf O O O O O O Hf Hf Hf Hf O O O O Hf O O O O O O O O O Hf O O O O Bi O Ge O O O Ge Bi O Bi O Ge O O O Ge O O Bi O", "tags": "1101011001111011100000001111101011110001110010010010100110011011100100011222211212221212111121121112121222112221121122111211122112222222111122121111111111111111111111", "positions_angstrom": [[8.955, 3.356, 12.966], [3.643, 0.994, 9.317], [9.562, 9.841, 6.338], [9.913, 7.125, 11.804], [8.583, 8.67, 5.73], [10.097, 2.864, 11.845], [1.609, 7.539, 16.094], [3.155, 3.699, 7.893], [9.185, 4.072, 5.633], [3.144, 4.639, 11.229], [10.361, 9.759, 12.206], [0.161, 8.037, 14.067], [7.706, 8.003, 9.58], [2.905, 9.26, 7.626], [3.894, 9.082, 10.188], [5.381, 3.19, 9.413], [2.958, 9.955, 9.167], [1.441, 1.63, 7.329], [7.373, 2.01, 5.813], [2.531, 6.176, 7.343], [7.741, 3.559, 6.264], [5.068, 5.57, 7.623], [2.299, 7.861, 5.402], [6.284, 1.317, 8.084], [1.38, 7.108, 14.52], [1.086, 2.944, 9.593], [9.05, 8.841, 9.751], [10.168, 6.722, 17.723], [5.376, 9.54, 12.55], [8.574, 0.166, 7.355], [5.088, 8.667, 11.195], [7.752, 3.458, 7.92], [4.141, 6.627, 13.249], [6.799, 2.619, 8.89], [4.421, 2.107, 10.214], [7.04, 1.701, 11.556], [7.122, 0.737, 6.828], [2.515, 6.272, 5.726], [0.587, 4.054, 7.349], [2.722, 7.338, 13.63], [3.446, 3.052, 11.071], [3.483, 5.425, 9.817], [2.121, 0.061, 5.425], [1.067, 1.28, 5.76], [9.037, 5.894, 11.253], [4.037, 5.784, 5.249], [10.129, 0.573, 5.426], [1.472, 9.971, 9.716], [3.575, 5.255, 8.177], [0.416, 9.106, 6.85], [7.272, 7.817, 16.345], [7.108, 8.424, 6.429], [9.845, 4.916, 10.228], [5.492, 5.781, 6.062], [1.964, 9.177, 6.3], [6.429, 8.668, 10.318], [4.755, 7.248, 11.895], [1.657, 3.068, 8.065], [7.347, 8.009, 7.988], [0.398, 3.826, 10.783], [7.855, 6.524, 10.313], [6.373, 9.893, 6.27], [3.852, 5.121, 12.63], [1.555, 4.694, 11.513], [9.739, 8.403, 12.788], [0.985, 2.749, 5.051], [1.237, 5.369, 5.177], [7.713, 2.182, 10.148], [6.233, 7.219, 5.796], [6.572, 4.59, 5.736], [0.334, 4.105, 5.748], [8.747, 4.959, 12.596], [1.552, 1.653, 15.458], [2.341, 8.246, 22.129], [0.578, 3.313, 23.944], [4.09, 7.133, 22.415], [5.836, 5.726, 21.93], [0.569, 6.802, 20.329], [2.3, 2.089, 18.52], [7.594, 0.506, 23.881], [5.715, 0.403, 19.791], [4.086, 3.317, 23.942], [0.584, 0.504, 23.887], [4.084, 1.882, 22.417], [3.925, 3.877, 16.746], [0.59, 7.13, 22.422], [0.484, 3.087, 18.752], [7.582, 3.316, 23.94], [0.045, 10.092, 16.363], [7.489, 6.883, 20.394], [9.564, 4.24, 19.503], [5.195, 1.269, 18.057], [9.332, 4.466, 23.517], [1.691, 4.768, 18.487], [5.853, 5.786, 19.609], [2.328, 0.469, 21.932], [9.431, 0.368, 19.697], [2.341, 7.506, 18.444], [4.158, 3.061, 18.521], [2.332, 4.465, 23.517], [2.344, 0.457, 19.713], [5.834, 2.997, 22.122], [9.228, 6.159, 19.628], [4.082, 5.757, 23.883], [0.58, 1.879, 22.415], [4.096, 8.565, 23.944], [10.225, 1.635, 15.931], [0.501, 1.682, 20.316], [5.835, 4.467, 23.511], [7.59, 8.566, 23.942], [5.84, 8.249, 22.12], [4.114, 8.533, 18.233], [0.694, 9.742, 19.521], [9.333, 5.726, 21.936], [2.47, 6.082, 19.843], [4.133, 1.723, 20.321], [9.343, 9.718, 23.513], [9.343, 8.247, 22.128], [7.419, 0.136, 17.135], [7.424, 2.811, 12.657], [9.763, 1.557, 18.06], [0.595, 8.562, 23.949], [7.6, 1.139, 20.141], [0.61, 8.712, 17.684], [0.911, 5.518, 16.762], [7.585, 1.882, 22.411], [5.843, 9.715, 23.512], [0.061, 3.643, 16.79], [6.182, 9.032, 18.911], [5.837, 0.473, 21.93], [7.581, 5.758, 23.889], [7.59, 7.132, 22.416], [4.086, 0.506, 23.885], [2.331, 2.994, 22.132], [9.338, 0.472, 21.925], [2.326, 5.721, 21.934], [9.382, 2.714, 14.39], [6.753, 0.149, 14.677], [4.258, 7.102, 20.196], [8.994, 9.025, 18.593], [0.584, 5.754, 23.894], [2.341, 9.715, 23.517], [7.589, 5.763, 18.333], [9.332, 3.0, 22.124], [3.978, 4.656, 19.762], [1.034, 5.543, 14.758], [4.935, 3.358, 15.024], [5.456, 1.466, 11.304], [5.867, 0.584, 16.25], [4.864, 9.476, 16.569], [7.741, 0.323, 11.984], [4.322, 1.246, 15.43], [7.465, 8.982, 17.66], [2.703, 10.382, 15.507], [6.572, 4.944, 15.905], [7.641, 3.779, 17.458], [2.475, 9.917, 17.675], [6.015, 6.581, 16.149], [6.465, 2.362, 16.062], [8.159, 8.494, 13.252], [6.094, 3.808, 18.913], [6.983, 9.797, 13.229], [3.948, 9.735, 19.851], [5.086, 6.702, 17.677], [10.067, 0.069, 10.319], [5.067, 6.674, 14.602]]}, "structure_after_r2SCAN": {"cell_angstrom": [10.5, 10.5, 29.0], "elements": "Si O Si O O O O O O Si O O Si O O O Si O O O Si O O O Si O O O O O Si O Si Si Si Si Si Si O O O O O Si Si O O O Si O O Si O Si Si O O Si O Si O O O O Si O O O O O Si O O O O Hf O O O O Hf O O Hf O Hf Hf O O O O O Hf O Hf O Hf O Hf Hf Hf O Hf O Hf O Hf O Hf O O Hf O O Hf O Hf O O O O O O Hf Hf Hf Hf O O O O Hf O O O O O O O O O Hf O O O O Bi O Ge O O O Ge Bi O Bi O Ge O O O Ge O O Bi O", "tags": "1101011001111011100000001111101011110001110010010010100110011011100100011222211212221212111121121112121222112221121122111211122112222222111122121111111111111111111111", "positions_angstrom": [[8.917, 3.404, 12.849], [3.633, 1.039, 9.273], [9.562, 9.841, 6.338], [9.999, 7.12, 11.621], [8.583, 8.67, 5.73], [10.032, 2.864, 11.732], [1.884, 7.671, 15.711], [3.155, 3.699, 7.893], [9.185, 4.072, 5.633], [3.109, 4.643, 11.19], [10.377, 9.775, 12.11], [0.189, 7.983, 13.891], [7.771, 8.064, 9.543], [2.905, 9.26, 7.626], [3.974, 9.149, 10.13], [5.378, 3.211, 9.396], [2.981, 9.988, 9.144], [1.441, 1.63, 7.329], [7.373, 2.01, 5.813], [2.531, 6.176, 7.343], [7.741, 3.559, 6.264], [5.068, 5.57, 7.623], [2.299, 7.861, 5.402], [6.284, 1.317, 8.084], [1.546, 7.188, 14.188], [1.088, 2.915, 9.577], [9.159, 8.839, 9.638], [10.443, 6.734, 17.288], [5.435, 9.526, 12.513], [8.574, 0.166, 7.355], [5.194, 8.732, 11.096], [7.752, 3.458, 7.92], [4.223, 6.735, 12.997], [6.788, 2.628, 8.877], [4.419, 2.123, 10.192], [7.045, 1.707, 11.509], [7.122, 0.737, 6.828], [2.515, 6.272, 5.726], [0.587, 4.054, 7.349], [2.802, 7.522, 13.201], [3.449, 3.061, 11.06], [3.443, 5.438, 9.793], [2.121, 0.061, 5.425], [1.067, 1.28, 5.76], [9.056, 5.918, 11.128], [4.037, 5.784, 5.249], [10.129, 0.573, 5.426], [1.509, 10.002, 9.724], [3.575, 5.255, 8.177], [0.416, 9.106, 6.85], [7.398, 7.98, 15.948], [7.108, 8.424, 6.429], [9.846, 4.919, 10.109], [5.492, 5.781, 6.062], [1.964, 9.177, 6.3], [6.555, 8.851, 10.262], [4.951, 7.238, 11.653], [1.657, 3.068, 8.065], [7.347, 8.009, 7.988], [0.37, 3.83, 10.717], [7.854, 6.58, 10.252], [6.373, 9.893, 6.27], [3.869, 5.202, 12.515], [1.522, 4.67, 11.478], [9.782, 8.378, 12.624], [0.985, 2.749, 5.051], [1.237, 5.369, 5.177], [7.72, 2.202, 10.115], [6.233, 7.219, 5.796], [6.572, 4.59, 5.736], [0.334, 4.105, 5.748], [8.73, 4.998, 12.464], [1.754, 1.658, 14.999], [2.513, 8.352, 21.713], [0.75, 3.418, 23.528], [4.262, 7.238, 22.0], [6.008, 5.831, 21.514], [0.746, 6.928, 19.91], [2.454, 2.165, 18.109], [7.766, 0.611, 23.465], [5.902, 0.52, 19.364], [4.258, 3.422, 23.526], [0.757, 0.609, 23.471], [4.256, 1.987, 22.001], [3.94, 4.049, 16.35], [0.762, 7.235, 22.006], [0.64, 3.191, 18.397], [7.754, 3.421, 23.524], [0.172, 10.161, 16.014], [7.675, 6.979, 19.979], [9.713, 4.369, 19.075], [5.26, 1.398, 17.657], [9.505, 4.571, 23.101], [1.938, 4.782, 18.23], [6.045, 5.899, 19.196], [2.501, 0.574, 21.516], [9.586, 0.448, 19.29], [2.519, 7.519, 18.011], [4.274, 3.214, 18.14], [2.504, 4.57, 23.101], [2.506, 0.546, 19.294], [6.006, 3.102, 21.706], [9.412, 6.29, 19.184], [4.255, 5.862, 23.467], [0.752, 1.984, 21.999], [4.268, 8.67, 23.528], [10.463, 1.699, 15.61], [0.657, 1.761, 19.912], [6.007, 4.572, 23.095], [7.762, 8.671, 23.526], [6.013, 8.354, 21.704], [4.266, 8.615, 17.883], [0.847, 9.833, 19.11], [9.505, 5.831, 21.52], [2.661, 6.178, 19.481], [4.316, 1.849, 19.903], [9.515, 9.823, 23.097], [9.516, 8.352, 21.712], [7.492, 0.283, 17.03], [7.38, 2.847, 12.596], [9.936, 1.659, 17.676], [0.767, 8.667, 23.533], [7.772, 1.269, 19.762], [0.779, 8.77, 17.292], [1.328, 5.584, 16.438], [7.758, 1.987, 21.995], [6.015, 9.82, 23.096], [0.415, 3.727, 16.426], [6.322, 9.066, 18.585], [6.01, 0.578, 21.514], [7.753, 5.863, 23.473], [7.762, 7.238, 22.0], [4.259, 0.611, 23.469], [2.503, 3.099, 21.716], [9.511, 0.577, 21.51], [2.498, 5.826, 21.518], [9.393, 2.813, 14.261], [7.04, 0.17, 14.555], [4.431, 7.223, 19.785], [9.154, 9.035, 18.224], [0.756, 5.86, 23.478], [2.514, 9.82, 23.101], [7.767, 5.925, 17.868], [9.504, 3.105, 21.708], [4.206, 4.774, 19.42], [1.356, 5.602, 14.43], [5.008, 3.45, 14.66], [5.46, 1.455, 11.259], [6.013, 0.73, 15.985], [5.013, 9.598, 16.24], [7.794, 0.347, 11.889], [4.522, 1.314, 15.007], [7.6, 9.061, 17.332], [2.948, 10.41, 15.114], [6.737, 5.086, 15.443], [7.837, 3.94, 16.96], [2.626, 9.977, 17.298], [6.181, 6.698, 15.799], [6.567, 2.512, 15.729], [8.187, 8.426, 13.022], [6.254, 3.951, 18.388], [7.077, 9.778, 13.122], [4.121, 9.858, 19.46], [5.247, 6.787, 17.31], [10.087, 0.102, 10.243], [5.084, 6.843, 14.368]]}, "run_times": ["melt and quench of 2 cells with the learned potential PET-MAD, 64 runs (166 atoms): 2,166 to 7,622 s each on 4 vCPUs (AMD EPYC, Intel Xeon).", "r²SCAN relaxation, 128 runs (166 atoms): 136 to 1,329 s each on 16 vCPUs (AMD EPYC, Intel Xeon).", "HSE06 single point, 4 runs (166 atoms): 404 to 640 s each on 16 vCPUs (AMD EPYC, Intel Xeon)."]}